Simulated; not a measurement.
{"fragment": "NH2NH", "formula": "H3N2", "covered_by": "(Cp)*, 2 in the cell, or 1.3 a nm²", "abbreviations": {"Cp": "cyclopentadienyl, C5H5"}, "face": "Rh(111)", "about": "Part of a network of reactions for the thermal atomic layer deposition of Rh on itself. The slab was cut from the crystal at rev-vdW-DF2's lattice (a = 3.811 Å), and is 6.6 Å thick, with its lowest 50% of atoms held. In rev-vdW-DF2's tests of this slab with Cl, CO and an adatom, a finer k-mesh than the energies' moved an energy of adsorption by up to 0.01 eV (0.6%), a wider cell (where the site was the same) by 0.04 eV (2.1%), and more held layers by 0.06 eV (3.0%), where the percentages are of those energies' mean size. The clean slab has no moment in rev-vdW-DF2, but r²SCAN+rVV10 has a magnetic state that is 3 meV an atom lower, which isn't used.", "method": "Plane-wave PAW DFT in our DFT code. rev-vdW-DF2 made the structures and vibrations, from starts that learned potentials proposed, and r²SCAN+rVV10, optB88-vdW and RPBE are single points on those structures. optB88-vdW is close kin to rev-vdW-DF2, so their agreement shows little. RPBE has no dispersion, so it binds large fragments too weakly, to the slab and to each other. A star marks what is adsorbed. Energies are electronic, with no zero-point energy unless they say so. PET-MAD ran with D3 dispersion. The slab is Rh100, with its lowest 50 atoms held, in a cell of 1.57 nm² by 22.5 Å, with a dipole correction. Its k-mesh is 2×2 shifted for structures and 3×3 for energies, which are extrapolated from a Gaussian smearing of 0.2 eV. Each energy had a search for lower electronic states. rev-vdW-DF2's also tested for a magnet, and the other methods have spin only where it found one. In a bond or a structure the slab's atoms are marked (s) and the layer's (l), and z is from the slab's highest atom under the layer alone. Atoms count as bonded within 1.22 times the sum of their covalent radii plus 0.1 Å, and hollows of different stacking aren't told apart. Wavenumbers are with the slab held still, so by the reduced mass the stretch of a bond to one of its atoms is too low, by up to about half where that atom is much the lighter. The layer is held still too, so the stretch of a heavy atom's bond to one of its light atoms can be several times too low. The layer's copies are spectators, and whatever the equation names is added to them. Every structure has that same count, which stay whole on the slab but are arranged anew, and its energy is taken against the layer alone, as its own search arranged it, which needn't be the lowest way. What is added can squeeze the spectators into the rest of a small cell, which can cost more than on a wide face at this coverage. Only a metal atom that is added, bare or in a complex, may bond to spectators, and not if one of its ligands is their like. Any other bond to one counts as another species, and so as another step. Whether such a layer would form, or last at a process's temperature, isn't tested here.", "the_layer_alone_in_rev-vdW-DF2": {"copies_by_their_bonds": {"C to 1 Rh (×5)": 2}}, "known_errors": ["Against 9 binding energies of H, O and small molecules on Ru, Rh and Ir, derived from measurements, the mean absolute error was 0.33 eV (29% of the mean size) in rev-vdW-DF2, 0.49 (43%) in r²SCAN+rVV10, 0.33 (29%) in optB88-vdW and 0.29 (25%) in RPBE. In rev-vdW-DF2, all of them were too strong. RPBE's error is mostly that of NH₃ and two alkanes, which it binds too weakly or not at all. In rev-vdW-DF2, 7 differences between them of over 0.2 eV (0.61 on average) were 25% off, and 100% had the right sign. So rev-vdW-DF2 missed our pass mark (0.2 eV and 25%, with differences under 50% off and 85% right in sign). Trends between faces are barely tested. No measured case had a halogen, a precursor or a large ligand, or was on Mo or a compound.", "That check is of clean faces. Among spectators only two values were checked, water's binding among O on Ru and CO's barrier to burning among O on Rh (with 0.44 of a layer, against the measured 0.5), and the mean absolute error was 0.18 eV (20% of the mean size) in rev-vdW-DF2, 0.33 (37%) in r²SCAN+rVV10, 0.18 (21%) in optB88-vdW and 0.27 (30%) in RPBE. These are too few for a pass.", "A lower arrangement may exist. A fragment that is no step's reactant has seldom had such a start.", "Of 161 random states and tops on covered faces, a search twice as long from another seed found one lower by over 0.1 eV for 29 (18%), by 1.12 eV at most, and only a higher one for 25. It found one for 1 of the 2 that had none.", "In 14 random cases with no spin in the narrower cells, VASP's r²SCAN+rVV10 gave the saddles' heights over their two ends within 0.008 eV of this program's on average (1.0% of their mean size), and 0.04 eV at worst."], "search": "The learned potential PET-MAD relaxed 73 starts, and then 32 changes to the lowest. Some were set aside, as it bonded to a spectator (2 starts). Another learned potential relaxed the lowest again. DFT relaxed 4 of the proposed structures.", "reaction": "2 NH3(g) → NH2NH* + 1.5 H2(g)", "its_energy_eV": {"covered": {"rev-vdW-DF2": 0.67, "r²SCAN+rVV10": 0.66, "optB88-vdW": 0.69, "RPBE": 1.77, "range": "1.11 eV, 117% of their mean size (0.03 eV without RPBE)", "signs": "agree"}, "clean": {"rev-vdW-DF2": 0.45, "r²SCAN+rVV10": 0.42, "optB88-vdW": 0.47, "RPBE": 1.5}}, "rise_from_the_clean_face_eV": {"rev-vdW-DF2": 0.23, "r²SCAN+rVV10": 0.24, "optB88-vdW": 0.22, "RPBE": 0.27, "range": "0.05 eV, 21% of their mean size (0.02 eV without RPBE)", "signs": "agree"}, "in_rev-vdW-DF2": {"bonded": "N to 2 Rh; N to 1 Rh", "bonded_on_the_clean_face": "N to 2 Rh; N to 1 Rh", "bonds_to_the_slab_Å": {"N1–Rh(s)": [2.07, 2.08], "N3–Rh(s)": [2.13]}, "own_bonds_Å": {"N1–H2": 1.03, "N1–N3": 1.45, "N3–H4": 1.03, "N3–H5": 1.03}, "bader_charge_e": -0.18, "bader_charges_e": {"N1": -0.64, "H2": 0.36, "N3": -0.66, "H4": 0.38, "H5": 0.38}, "work_function_eV": {"the_layer_alone": 4.38, "with_it": 3.85}, "wavenumbers_cm-1": "189 227 344 375 466 601 651 874 1008 1185 1266 1536 3266 3317 3366", "to_the_nearest_spectators_Å": ["H5–H(l) 3.20", "N1–H(l) 4.78"], "structure_Å": "N1 0.00 0.00 1.48; H2 -0.55 -0.31 2.29; N3 1.20 0.70 1.87; H4 0.99 1.57 2.38; H5 1.84 0.09 2.40; Rh(s) 0.43 -1.30 -0.09; Rh(s) -0.90 1.01 -0.09; Rh(s) 1.86 1.07 -0.13; H(l) 5.04 -0.11 2.38; H(l) 0.47 -4.66 2.44"}, "notes": ["Some of the clean face's values are from a cell of another width."], "run_times": ["a search for a fragment's layers with the learned potential PET-MAD (160 atoms): 1,438 s on 16 vCPUs (AMD EPYC).", "anneals by molecular dynamics, and relaxations with a learned potential, and not DFT (120 atoms): 133 s on one shared H100.", "relaxations with a learned potential, and not DFT, 2 runs (120 to 125 atoms): 1 to 2 s each on one shared H100.", "rev-vdW-DF2 relaxation of a slab in our DFT code, 8 runs (120 to 125 atoms): 124 to 338 s each on 16 vCPUs (AMD EPYC, Intel Xeon).", "rev-vdW-DF2 single point on a slab in our DFT code, with a search for lower electronic states, 4 runs (120 to 125 atoms): 63 to 3,073 s each on 16 vCPUs (AMD EPYC, Intel Xeon).", "a search for a fragment's poses with the learned potential PET-MAD (105 atoms): 168 s on 16 vCPUs (AMD EPYC).", "a search for a fragment's poses among spectators with the learned potential PET-MAD (125 atoms): 460 s on 16 vCPUs (AMD EPYC).", "r²SCAN+rVV10 single point on a slab in our DFT code, with a search for lower electronic states, 2 runs (120 to 125 atoms): 491 to 813 s each on 16 vCPUs (Intel Xeon).", "optB88-vdW single point on a slab in our DFT code, with a search for lower electronic states, 2 runs (120 to 125 atoms): 141 to 145 s each on 16 vCPUs (AMD EPYC, Intel Xeon).", "RPBE single point on a slab in our DFT code, with a search for lower electronic states, 2 runs (120 to 125 atoms): 152 to 247 s each on 16 vCPUs (Intel Xeon).", "rev-vdW-DF2 force constants of an adsorbate by finite differences in our DFT code (125 atoms): 3,895 s on 16 vCPUs (Intel Xeon)."]}